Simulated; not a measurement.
{"formula": "VMnCoPt", "space_group": "Pmmm", "property": "magnetic moments under pressure", "method": {"name": "r²SCAN, from cells of slightly less and more volume with the shape and atoms relaxed, at 0 K", "program": "dft", "known_error": "In our tests of r²SCAN on three strongly magnetic metals, the net moment's fall with pressure was within 12% of the measured one in two of them, but three times too small in YFe₂, and in 29 crystals whose d ln m/d ln V was 1 or more, another meta-GGA found no magnetic order in half, and typically differed by a factor of two in the rest."}, "notes": ["r²SCAN can give V, Cr or Mn moments that are too large, or that the real metal lacks, and may then make it far too soft. In one test, on ten metals in which a third or more of the atoms were of those elements and had at least 1 μB, three bulk moduli were 24 to 43% below the measured ones, and the rest within 18%.", "The values leave out spin–orbit coupling.", "The remaining notes are on the crystal's structure and ground state.", "r²SCAN puts the magnetic metals Cr, Fe and Co too low in energy beside many of their compounds, so one that has been made can seem unstable, most of all where that element is among its competing phases.", "r²SCAN can give a metal moments that are too large, or that the real one lacks, and can choose the wrong order."], "structure": {"cell": {"a": 3.785, "b": 3.859, "c": 3.658}, "sites": [["V", "1a", 0, 0, 0], ["Mn", "1f", 0.5, 0.5, 0], ["Co", "1d", 0.5, 0, 0.5], ["Pt", "1g", 0, 0.5, 0.5]], "relaxed_in": "r²SCAN", "starting_structure": "a calculated one from the Alexandria database"}, "values": {"log_moment_slope_with_log_volume": 1.14, "hydrostatic_bulk_modulus_GPa": 159}, "ground_state": {"method": "r²SCAN", "program": "dft", "energy_above_hull_meV_per_atom": 56, "magnetic_order": "ferrimagnetic"}, "notes_on_the_results": {"notes": ["With 2% less and more volume (steps of 0.02 in ln V), and the shape and atoms relaxed, in the same magnetic order, the pressure changes by +3.33 and −3.04 GPa, which is a bulk modulus of 159 GPa. Each 1% of volume changes a by 0.41%, b by 0.41% and c by 0.17%.", "The integral of the spin density's size, which is 1.90 μB per atom, changes by −2.34% when squeezed and by +2.23% when stretched, so d ln m/d ln V is 1.14. The net moment changes by −0.020 and +0.016 μB per formula unit."]}, "run_times": {"this_property": ["r²SCAN relaxation in a fixed cell, 6 runs (4 atoms, 3,744 k-points, spin-polarised, 1 step): 14 to 22 s each on 16 vCPUs (AMD EPYC), summing to 1.7 min."]}}